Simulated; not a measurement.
{"formula": "ZrTi2In", "space_group": "P4/mmm", "property": "optical response and colour of a metal", "method": {"name": "r²SCAN", "program": "dft", "known_error": "In our tests on 21 metals, its reflectance near 633 nm missed the measured one by 4 percentage points in the median, but by 19 to 28 in copper, TiN and AuAl₂, and in an earlier test by 38 in VN."}, "notes": ["The spectrum is that of independent particles, without local fields or spin–orbit coupling. The free electrons' damping isn't calculated, but taken as 0.1 eV. The transitions between bands are smeared by 0.1 eV, and their lifetimes, which would smooth peaks and dips, are left out.", "A reflectance is a flat surface's at normal incidence, and the colour is that of its mirror reflection in daylight. They and ε are means over polarisations. The film is free-standing and has that mean ε, and the sunlight is AM1.5G. The sphere is far smaller than the wavelength, and a value for a range is a mean over photon energy. The dip is the lowest clear local minimum from 390 to 750 nm, and its place is only rough.", "These are the figures of the magnetic order that is given, and can change much with that order. The plasma energy and colour can be far off if the moments are false.", "The lowest plasmon is taken as the first energy at which ε₁ rises through zero with an ε₂ under 2, or under 5 if that zero is sharp. The strongest peak of energy loss can lie far higher. Over 8 eV ε₁ often grazes zero, so the plasmon can be many eV wide, and another zero could have counted. Its energy hasn't been tested against measurement.", "The remaining notes are on the crystal's structure and ground state.", "r²SCAN can give a metal moments that are too large, or that the real one lacks, and can choose the wrong order."], "structure": {"cell": {"a": 4.312, "c": 4.264}, "sites": [["Zr", "1a", 0, 0, 0], ["Ti", "2e", 0, 0.5, 0.5], ["In", "1c", 0.5, 0.5, 0]], "relaxed_in": "r²SCAN", "starting_structure": "a calculated one from the Alexandria database"}, "values": {"unscreened_plasma_energy_of_free_electrons_eV": 2.4, "least_unscreened_plasma_energy_over_polarisations_eV": 2.09, "polarisation_of_plasmon_and_onset": "across c", "lowest_plasmon_eV": 14.36, "interband_onset_eV": null, "reflectance_percent": {"450 nm": 52, "550 nm": 55, "633 nm": 54, "650 nm": 55}, "permittivity_at_633_nm": {"ε1": 1.5, "ε2": 22}, "dip_in_reflectance": {"wavelength_nm": 420, "reflectance_percent": 48}, "interband_ε2": {"0.5 eV": 69, "0.75 eV": 53, "1 eV": 39, "1.25 eV": 31, "1.5 eV": 22, "2 eV": 22, "3 eV": 14, "5 eV": 7.2}, "colour_CIELAB": {"L*": 79, "a*": -2, "b*": 3, "C*": 4}, "sunlight_absorbed_by_an_opaque_piece_percent": 43, "daylight_through_a_10_nm_film_percent": 21, "width_of_hyperbolic_range_eV": 0.0, "absorption_of_a_small_sphere_in_water_um2_per_um3": {"400 to 700 nm": 14, "700 to 1350 nm": 5.1}, "mean_interband_ε2_from_800_to_2500_nm": 41}, "ground_state": {"method": "r²SCAN", "program": "dft", "energy_above_hull_meV_per_atom": 14, "magnetic_order": "antiferromagnetic"}, "notes_on_the_results": {"notes": ["The free electrons' plasma energy is 2.40 eV (2.5 across c and 2.1 along c). The plasmon is given for light polarised across c, where the crystal conducts best. That polarisation's ε₁ first rises through zero at 0.28 eV, but with an ε₂ of 119 that is too damped to count as a plasmon. The lowest zero that is sharp, or has little loss, is the plasmon at 14.36 eV.", "Up to 8 eV, the mean ε₂ of the transitions between bands has a local peak of 8.2 at 6.6 eV. For light polarised across c, the ε₂ of the transitions between bands is already over 1 at 0.3 eV, the lowest energy that is looked at, so no onset is given. A clear window, in which it stays under 1 just above the plasmon, is looked for only where the plasmon lies under 5 eV.", "The absorption of a small sphere of it in water has no strong, clear peak between 0.5 and 5 eV, but rises to 67 μm² per μm³ by 5 eV. The sphere's plasmon needs ε₁ near −3.5 and a small ε₂.", "From 2.84 eV to 3.32 eV, ε₁ is negative for one polarisation and positive for another, and that is the widest of several such stretches. But to count as hyperbolic it has to be larger in size than ε₂ in both, and no such range is 0.05 eV wide. Within that stretch it comes nearest at 3.15 eV, where ε is −2.6 + 15i across c and 2.6 + 16i along c."]}, "run_times": {"this_property": ["r²SCAN single point with independent-particle optics (8 atoms, 512 k-points, 126 bands, k·p interpolation between the k-points, spin-polarised): 2.3 min on 4 vCPUs (AMD EPYC)."]}}